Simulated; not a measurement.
{"formula": "MnPt3O8", "space_group": "R-3m", "property": "band gap", "method": {"name": "HSE06, without phonons or spin–orbit coupling, but for the values that name the coupling", "program": "dft", "known_error": "In our tests on 44 magnetic insulators of 3d metals, HSE06 missed the measured gap, mostly an edge of absorption, by 0.7 eV on average, and was usually too wide."}, "notes": ["Whether the gap is direct is judged in the zone of the magnetic cell, which is twice as large as the crystal's primitive cell and folds its bands.", "Excitations within a partly filled d shell can absorb light far below this gap.", "That is with the moments along c, and is only an estimate, since a magnet's band edges may be other states in the two methods.", "The remaining notes are on the crystal's structure and ground state.", "A non-collinear magnetic order, of which none was calculated, may be lower.", "r²SCAN+rVV10 can choose the wrong magnetic order, or give one to a crystal that really has none."], "structure": {"cell": {"a": 6.107, "c": 12.782}, "sites": [["Mn", "3a", 0, 0, 0], ["Pt", "9e", 0.5, 0, 0], ["O", "6c", 0, 0, 0.2579], ["O", "18h", 0.16, 0.84, 0.0729]], "relaxed_in": "r²SCAN+rVV10", "starting_structure": "a calculated one from the Alexandria database"}, "values": {"band_gap_eV": 2.7, "gap_type": "direct", "least_direct_gap_eV": 2.7, "band_gap_with_spin_orbit_eV": 2.66}, "ground_state": {"method": "r²SCAN+rVV10", "program": "dft", "energy_above_hull_meV_per_atom": 108, "band_gap_eV": 1.6, "band_gap_with_spin_orbit_eV": 1.55, "magnetic_order": "antiferromagnetic"}, "notes_on_the_results": {"notes": ["The gap with spin–orbit coupling is HSE06's, less the 0.04 eV that the coupling takes from the gap in r²SCAN+rVV10 on this structure."]}, "run_times": {"this_property": ["HSE06 single point with band energies (24 atoms, 30 k-points, bands at 7 k-points, spin-polarised): 97 s on 16 vCPUs (AMD EPYC)."]}}